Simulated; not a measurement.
{"formula": "Y4N2SeS2", "space_group": "C2/m", "property": "band gap", "method": {"name": "HSE06, without phonons or spin–orbit coupling, but for the values that name the coupling", "program": "dft", "known_error": "In our tests on 150 semiconductors to which it gave 1 to 4 eV, HSE06 missed the measured gap by 0.3 eV on average, and was up to about 1 eV too narrow in ionic ones."}, "notes": ["Coordinates of k are in the reciprocal axes of the conventional cell."], "values": {"band_gap_eV": 2.27, "gap_type": "indirect", "valence_top_at": "zone-boundary point k = (1, 0, −0.5)", "conduction_bottom_at": "zone-boundary point k = (1, 0, 0)", "least_direct_gap_eV": 2.34, "least_direct_gap_at": "zone-boundary point k = (1, 0, −0.5)", "band_gap_with_spin_orbit_eV": 2.27}, "structure": {"cell": {"a": 12.991, "b": 3.854, "c": 10.015, "beta": 128.26}, "sites": [["Y", "4i", 0.2411, 0, 0.3551], ["Y", "4i", 0.4378, 0, 0.1547], ["N", "4i", 0.3563, 0, 0.6364], ["Se", "2a", 0, 0, 0], ["S", "4i", 0.1746, 0, 0.7822]], "relaxed_in": "r²SCAN", "starting_structure": "a calculated one, made by putting other elements into a structure from the Materials Project or the Crystallography Open Database and relaxing it with the learned potential PET-OMat"}, "ground_state": {"method": "r²SCAN", "program": "dft", "energy_above_hull_meV_per_atom": 19, "band_gap_eV": 1.72, "magnetic_order": "none"}, "notes_on_the_results": {"notes": ["Spin–orbit coupling doesn't change the gap in r²SCAN on this structure, and so is taken not to change HSE06's."]}, "run_times": {"this_property": ["HSE06 single point with band energies (9 atoms, 60 k-points, bands at 2 k-points): 16 s on 16 vCPUs (AMD EPYC).", "r²SCAN+SOC single point with band energies (9 atoms, 48 k-points, with a search for the band edges over many further k-points): 9 s on 16 vCPUs (AMD EPYC).", "Together these used 6.7 vCPU-minutes.", "Of these, the runs added for a study of the band edges with spin–orbit coupling (methods run: r²SCAN+SOC) used 2.4 vCPU-minutes.", "A calculation may also rest on runs that weren't added for it."]}}